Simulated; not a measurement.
{"formula": "CaZrO3", "space_group": "Pbam", "property": "band gap under pressure", "method": {"name": "r²SCAN, from cells of slightly less and more volume with the shape and atoms relaxed, at 0 K", "program": "dft", "known_error": "In our tests of r²SCAN on nine mostly stiff crystals without moments, the gap's dE/d ln V was on average 1.0 eV from the measured one and its dE/dP 7 meV per GPa, though a soft crystal's error per GPa can be many times that."}, "notes": ["The remaining notes are on the crystal's structure and ground state.", "The gap in r²SCAN is typically 20 to 30% too narrow, by our tests."], "structure": {"cell": {"a": 5.755, "b": 11.331, "c": 8.026}, "sites": [["Ca", "4g", 0.2116, 0.1371, 0], ["Ca", "4h", 0.2447, 0.112, 0.5], ["Zr", "8i", 0.2421, 0.3746, 0.2502], ["O", "4e", 0, 0, 0.3108], ["O", "4f", 0, 0.5, 0.32], ["O", "4g", 0.2315, 0.932, 0], ["O", "4h", 0.2461, 0.8166, 0.5], ["O", "8i", 0.0235, 0.7413, 0.1851]], "relaxed_in": "r²SCAN", "starting_structure": "a calculated one from the Materials Project"}, "values": {"gap_slope_with_pressure_meV_per_GPa": 21.2, "gap_slope_with_log_volume_eV": -3.43, "least_direct_gap_slope_with_log_volume_eV": -3.48, "hydrostatic_bulk_modulus_GPa": 162}, "measured": ["Measured on CaZrO3 (Pnma): bulk modulus 154 GPa (high-pressure diffraction).", "Measured on CaZrO3 (Pnma): bulk modulus 154 GPa."], "ground_state": {"method": "r²SCAN", "program": "dft", "energy_above_hull_meV_per_atom": 27, "band_gap_eV": 4.3, "magnetic_order": "none"}, "notes_on_the_results": {"notes": ["With 2% less and more volume (steps of 0.02 in ln V), and the shape and atoms relaxed, the pressure changes by +3.36 and −3.13 GPa, which is a bulk modulus of 162 GPa. Each 1% of volume changes a by 0.37%, b by 0.26% and c by 0.37%.", "The r²SCAN gap changes by +72 meV when squeezed and by −65 meV when stretched, so dE/d ln V is −3.43 eV and dE/dP is 21.2 meV per GPa.", "The least direct gap changes by +74 meV when squeezed and by −65 meV when stretched, so its dE/d ln V is −3.48 eV and its dE/dP is 21.5 meV per GPa.", "The remaining notes are on the crystal's structure and ground state.", "The crystal's relaxation began in space group Pba2 with 40 atoms in the primitive cell, and ended within 0.03 Å of the higher symmetry of space group Pbam.", "The crystal lies 27 meV per atom above another structure of this formula, a measured one (COD 1532747) in space group Pnma."]}, "run_times": {"this_property": ["r²SCAN relaxation in a fixed cell, 6 runs (40 atoms, 80 k-points): from 35 s (1 step) to 90 s (4 steps) on 16 vCPUs (Intel Xeon), summing to 5.8 min.", "r²SCAN single point with band energies, 3 runs (40 atoms, 16 k-points, bands at 33 k-points): 22 to 46 s each on 16 vCPUs (Intel Xeon), summing to 91 s.", "Together these used 1.9 vCPU-hours."]}}